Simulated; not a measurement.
{"formula": "HfS2I2", "space_group": "C2/m", "property": "one free layer's structure and bands, and the energy to peel it off the crystal", "method": {"name": "r²SCAN+rVV10, with HSE06 for the gap that is marked so", "program": "dft", "known_error": "In our tests its exfoliation energies lay within the wide scatter of measurements for three crystals and 35% under the one measurement for a fourth, the gaps of 11 monolayers were on average a fifth narrower than tunnelling spectra give on a substrate (which itself narrows them), and the ionisation energies of three dichalcogenides were within 0.15 eV of the usual values on a substrate, so that with the narrow gaps their affinities came out 0.4 to 0.6 eV too large, while wide-gap BN's ionisation energy was 1.5 eV too small. Those tests were all without HSE06."}, "notes": ["Here k is in the reciprocal vectors of the layer's cell.", "The layer's other figures leave out spin–orbit coupling.", "The shortest contact between the crystal's layers is I–I.", "The layer was relaxed with about 14 Å of vacuum between its images, keeping its symmetry, and wasn't tested for distortions or unstable vibrations. Its cell is converged to about 0.3% by its stress, with any steps made between relaxations in fixed cells.", "The space group and the ground state are the bulk crystal's, as are the sizes of the errors in the later notes, though their warnings about the method hold for the layer too.", "The remaining notes are on the crystal's structure and ground state.", "The gap in r²SCAN+rVV10 is typically 20 to 30% too narrow, by our tests.", "With spin–orbit coupling a gap in r²SCAN+rVV10 is usually too narrow, so it needn't be nearer the real one than the gap without."], "caution": "Some of these results are doubtful; see the notes after them.", "structure": {"free_layer": {"layer_group_in_its_standard_setting": "c2/m11", "cell": {"a": 7.12, "b": 7.12, "gamma": 118.8}, "columns": ["element", "x", "y", "height_Å"], "atoms": [["Hf", 0.1358, 0.8642, 0.0], ["Hf", 0.8642, 0.1358, 0.0], ["S", 0.9792, 0.9792, -1.989], ["S", 0.7505, 0.7505, -0.748], ["S", 0.2495, 0.2495, 0.748], ["S", 0.0208, 0.0208, 1.989], ["I", 0.123, 0.5264, -1.721], ["I", 0.5264, 0.123, -1.721], ["I", 0.4736, 0.877, 1.721], ["I", 0.877, 0.4736, 1.721]], "relaxed_in": "r²SCAN+rVV10"}, "bulk_crystal": {"cell": {"a": 7.249, "b": 12.256, "c": 7.45, "beta": 110.29}, "sites": [["Hf", "4g", 0, 0.1356, 0], ["S", "4i", 0.1194, 0, 0.2854], ["S", "4i", 0.2884, 0, 0.111], ["I", "8j", 0.2598, 0.2996, 0.2438]], "relaxed_in": "r²SCAN+rVV10", "starting_structure": "a calculated one, made by putting other elements into a structure from the Materials Project or the Crystallography Open Database and relaxing it with the learned potential PET-OMat"}}, "values": {"exfoliation_energy_meV_per_Å2": 11.9, "exfoliation_energy_meV_per_atom": 53, "exfoliation_energy_from_a_better_stacking_meV_per_Å2": 12.6, "layer_band_gap_eV": 2.02, "layer_gap_is_direct": true, "layer_valence_top_at": "a point near k = (0.15, 0.15)", "layer_conduction_bottom_at": "a point near k = (0.15, 0.15)", "layer_band_gap_hse06_eV": 2.63, "layer_band_gap_with_spin_orbit_eV": 1.94, "layer_ionisation_energy_eV": 6.3, "layer_electron_affinity_eV": 4.28, "layer_magnetic_order": "none", "layer_thickness_between_outermost_nuclei_Å": 3.98, "layer_strain_when_freed_percent": 0.0, "layer_spacing_in_the_crystal_Å": 6.99, "shortest_contact_between_layers_Å": 4.06}, "ground_state": {"method": "r²SCAN+rVV10", "program": "dft", "energy_above_hull_meV_per_atom": 37, "magnetic_order": "none"}, "notes_on_the_results": {"notes": ["By an estimate from runs of rigid layers, the crystal would gain 0.6 meV/Å² by sliding its layers to another stacking.", "Where the edges lie is less sure than the gap, since other valleys may come close.", "In HSE06, by the DFT code, at the same positions and without spin–orbit coupling, the layer's gap is 2.63 eV, direct or nearly so. The crystal's gap in HSE06 is 2.40 eV.", "In the DFT code's r²SCAN+rVV10, the layer's gap is 1.94 eV with spin–orbit coupling and 2.02 eV without."]}, "run_times": {"this_property": ["r²SCAN+rVV10 single point, 10 runs (10 atoms): from 6 s (9 k-points, cell with vacuum) to 36 s (4×4×4 k-mesh) on 4 vCPUs, summing to 3.2 min.", "r²SCAN+rVV10 relaxation in a fixed cell, 3 runs (10 atoms, 16 k-points, cell with vacuum): from 6 s to 9 s (both of those: 4 steps) on 16 vCPUs, summing to 24 s.", "r²SCAN+rVV10 single point with band energies, 4 runs (10 atoms, cell with vacuum): from 9 s (16 k-points, bands at 21 k-points) to 23 s (16 k-points, bands at 35 k-points) on 16 vCPUs (Intel Xeon), summing to 67 s.", "HSE06 single point with band energies (10 atoms, 12 k-points, bands at 3 k-points, cell with vacuum): 21 s on 32 vCPUs (Intel Xeon).", "HSE06 single point with band energies (10 atoms, 36 k-points, bands at 3 k-points): 29 s on 16 vCPUs (Intel Xeon).", "r²SCAN+rVV10+SOC single point with band energies (10 atoms, 9 k-points, bands at 12 k-points, cell with vacuum): 17 s on 16 vCPUs (Intel Xeon).", "Together these used 60 vCPU-minutes."]}}